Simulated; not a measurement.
{"formula": "Y2MgZn7", "space_group": "P-4m2", "property": "optical response and colour of a metal", "method": {"name": "r²SCAN", "program": "dft", "known_error": "In our tests on 21 metals, its reflectance near 633 nm missed the measured one by 4 percentage points in the median, but by 19 to 28 in copper, TiN and AuAl₂, and in an earlier test by 38 in VN."}, "notes": ["The spectrum is that of independent particles, without local fields or spin–orbit coupling. The free electrons' damping isn't calculated, but taken as 0.1 eV. The transitions between bands are smeared by 0.1 eV, and their lifetimes, which would smooth peaks and dips, are left out.", "A reflectance is a flat surface's at normal incidence, and the colour is that of its mirror reflection in daylight. They and ε are means over polarisations. The film is free-standing and has that mean ε, and the sunlight is AM1.5G. The sphere is far smaller than the wavelength, and a value for a range is a mean over photon energy.", "The lowest plasmon is taken as the first energy at which ε₁ rises through zero with an ε₂ under 2, or under 5 if that zero is sharp. The strongest peak of energy loss can lie far higher. Over 8 eV ε₁ often grazes zero, so the plasmon can be many eV wide, and another zero could have counted. Its energy hasn't been tested against measurement."], "values": {"unscreened_plasma_energy_of_free_electrons_eV": 6.02, "least_unscreened_plasma_energy_over_polarisations_eV": 5.25, "polarisation_of_plasmon_and_onset": "across c", "lowest_plasmon_eV": 12.82, "interband_onset_eV": null, "reflectance_percent": {"450 nm": 47, "550 nm": 52, "633 nm": 58, "650 nm": 59}, "permittivity_at_633_nm": {"ε1": -5.9, "ε2": 11}, "interband_ε2": {"0.5 eV": 66, "0.75 eV": 44, "1 eV": 24, "1.25 eV": 14, "1.5 eV": 9.8, "2 eV": 10, "3 eV": 11, "5 eV": 5.9}, "plasmonic_quality_−ε1/ε2_at_633_nm": 0.54, "colour_CIELAB": {"L*": 78, "a*": 3, "b*": 5, "C*": 6}, "sunlight_absorbed_by_an_opaque_piece_percent": 31, "daylight_through_a_10_nm_film_percent": 37, "width_of_hyperbolic_range_eV": 0.0, "absorption_of_a_small_sphere_in_water_um2_per_um3": {"400 to 700 nm": 23, "700 to 1350 nm": 4.6}, "mean_interband_ε2_from_800_to_2500_nm": 29}, "structure": {"cell": {"a": 4.088, "c": 11.024}, "sites": [["Y", "2g", 0, 0.5, 0.2652], ["Mg", "1a", 0, 0, 0], ["Zn", "1b", 0.5, 0.5, 0], ["Zn", "1c", 0.5, 0.5, 0.5], ["Zn", "1d", 0, 0, 0.5], ["Zn", "2g", 0, 0.5, 0.6303], ["Zn", "2g", 0, 0.5, 0.849]], "relaxed_in": "r²SCAN", "starting_structure": "a calculated one from the Alexandria database"}, "ground_state": {"method": "r²SCAN", "program": "dft", "energy_above_hull_meV_per_atom": 32, "magnetic_order": "none"}, "notes_on_the_results": {"notes": ["The free electrons' plasma energy is 6.02 eV (6.4 across c and 5.3 along c). The plasmon is given for light polarised across c, where the crystal conducts best. With the transitions between bands, the lowest plasmon lies at 12.82 eV, where that polarisation's ε₁ rises through zero and ε₂, with the free electrons' part, is 0.42.", "Up to 8 eV, the mean ε₂ of the transitions between bands has a local peak of 12 at 3.6 eV. For light polarised across c, the ε₂ of the transitions between bands is already over 1 at 0.3 eV, the lowest energy that is looked at, so no onset is given. A clear window, in which it stays under 1 just above the plasmon, is looked for only where the plasmon lies under 5 eV.", "At 633 nm, by axis, ε is −7.4 + 11i across c and −2.8 + 11i along c. Depending on the polarisation, it reflects 61% across c and 50% along c, a contrast of 12 points by the unrounded values.", "The absorption of a small sphere of it in water has no strong, clear peak between 0.5 and 5 eV, but rises to 84 μm² per μm³ by 5 eV. The sphere's plasmon needs ε₁ near −3.5 and a small ε₂."]}, "run_times": {"this_property": ["r²SCAN single point with independent-particle optics (10 atoms, 324 k-points, 162-point k-mesh for the optics, 125 bands, k·p interpolation between the k-points): 2.2 min on 4 vCPUs (Intel Xeon)."]}}